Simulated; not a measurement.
{"formula": "Ac3NpO7", "space_group": "Cmcm", "property": "magnetic ground state among collinear orders", "method": {"name": "r²SCAN", "program": "dft", "known_error": "On compounds of Ce, Yb and the actinides in our tests, it told rightly whether a magnet has a net moment or is an antiferromagnet in 29 of 41, and gave moments to 30 of 43 that have no magnetic order."}, "notes": ["The moments are spins alone, and a site's is that within a sphere whose radius is about 0.4 of its atom's shortest bond.", "A label such as O4 counts that element's sites, in the structure's order.", "The values with spin–orbit coupling rest on a further run, with no atom moved and the spins started along c. All the others leave it out. A small change in an actinide's spin doesn't show that the coupling matters little.", "A partly filled 5f shell has several states in r²SCAN, and a calculation can end in one that is up to 0.1 eV per atom above the lowest, with another gap and another ranking of the magnetic orders.", "The moments on neptunium are the spins alone, without the orbital moment, which opposes the spin and is usually as large or larger. The real moments on neptunium, and their order, may be quite different, or they may vanish.", "r²SCAN puts the filled 5f levels of neptunium too high and the empty ones too low, so the real gap may be much wider than r²SCAN's, as it was by 1.5 to 2 eV in our tests of three dioxides."], "caution": "Some of these results are doubtful; see the notes after them.", "structure": {"cell": {"a": 8.074, "b": 11.535, "c": 8.284}, "sites": [["Ac", "4a", 0, 0, 0], ["Ac", "8g", 0.2344, 0.2651, 0.25], ["Np", "4b", 0, 0.5, 0], ["O", "4c", 0, 0.1325, 0.25], ["O", "4c", 0, 0.4259, 0.25], ["O", "4c", 0, 0.8711, 0.25], ["O", "16h", 0.1964, 0.3797, 0.5266]], "relaxed_in": "r²SCAN", "starting_structure": "a calculated one from the Alexandria database"}, "values": {"magnetic_order": "ferromagnetic", "kind_of_order_is_decided_in_this_method": false, "net_moment_μB_per_formula_unit": 2.0, "magnetisation_T": 0.12, "site_moments_μB": {"Np": 1.83, "O4": -0.05}, "with_spin_orbit": {"sizes_of_spin_moments_μB": {"Np": 1.68}, "net_spin_moment_μB_per_formula_unit": 1.85}, "without_it_on_the_same_k_points": {"sizes_of_spin_moments_μB": {"Np": 1.83}, "net_spin_moment_μB_per_formula_unit": 2.0}, "list_of_orders": [{"order": "spins opposed in none of the Np–Np pairs at 4.14 Å and all at 7.04 Å", "energy_meV_per_magnetic_atom": -0.1}, {"order": "spins opposed in none of the Np–Np pairs at 4.14 Å and half at 7.04 Å", "energy_meV_per_magnetic_atom": -0.1}, {"order": "parallel spins", "energy_meV_per_magnetic_atom": 0}, {"order": "spins opposed in half of the Np–Np pairs at 4.14 Å and all at 7.04 Å", "energy_meV_per_magnetic_atom": 2.8}, {"order": "spins opposed in all of the Np–Np pairs at 4.14 Å and all at 7.04 Å", "energy_meV_per_magnetic_atom": 5.2}]}, "ground_state": {"method": "r²SCAN", "program": "dft", "energy_above_hull_meV_per_atom": 0}, "notes_on_the_results": {"notes": ["By their coarse meshes of k-points, the list's energies can be several meV off.", "The magnetic order is undecided, since the lowest states are too close to rank with confidence. One of them has opposed spins and no net moment, and the values are for another.", "No state is clearly lower than this one, of those found from ten collinear starts. The list's distances and energies, per Np, are from rougher runs with fewer k-points, on the structure relaxed from parallel spins. With the full k-points, and relaxed only where that promised a gain, the best other state lies 0.1 meV per Np lower. That is so slight that parallel spins are shown by convention. The gap depends on the order: in r²SCAN and on the same k-points, another state, with opposed spins and no net moment, has a gap that is 0.11 eV wider. In the rougher runs, an opposed order at +2.8 meV per Np has a gap in r²SCAN that is 0.16 eV wider than parallel spins'. The list leaves out further states, from +2.8 up."]}}